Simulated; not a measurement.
{"formula": "Cu3SbTe4", "space_group": "I-42m", "property": "optical response and colour of a metal", "method": {"name": "r²SCAN+rVV10", "program": "dft", "known_error": "In our tests on 21 metals, its reflectance near 633 nm missed the measured one by 4 percentage points in the median, but by 19 to 28 in copper, TiN and AuAl₂, and in an earlier test by 38 in VN."}, "notes": ["The spectrum is that of independent particles, without local fields or spin–orbit coupling. The free electrons' damping isn't calculated, but taken as 0.1 eV. The transitions between bands are smeared by 0.1 eV, and their lifetimes, which would smooth peaks and dips, are left out.", "A reflectance is a flat surface's at normal incidence, and the colour is that of its mirror reflection in daylight. They and ε are means over polarisations. The film is free-standing and has that mean ε, and the sunlight is AM1.5G. The sphere is far smaller than the wavelength, and a value for a range is a mean over photon energy.", "r²SCAN+rVV10 puts the filled d bands of Cu too high, so any transitions from them begin too low, in a true metal by some tenths of an eV.", "The lowest plasmon is taken as the first energy at which ε₁ rises through zero with an ε₂ under 2, or under 5 if that zero is sharp. The strongest peak of energy loss can lie far higher. Over 8 eV ε₁ often grazes zero, so the plasmon can be many eV wide, and another zero could have counted. Its energy hasn't been tested against measurement.", "The remaining notes are on the crystal's structure and ground state.", "r²SCAN+rVV10 puts Cu's and Ag's filled d levels too high, so such a compound's gap is typically 0.6 to 1.1 eV too narrow, and can close."], "caution": "The crystal's structure or ground state is in some doubt; see the notes after the results.", "values": {"unscreened_plasma_energy_of_free_electrons_eV": 2.11, "least_unscreened_plasma_energy_over_polarisations_eV": 1.85, "polarisation_of_plasmon_and_onset": "across c", "lowest_plasmon_eV": 15.97, "interband_onset_eV": null, "reflectance_percent": {"450 nm": 36, "550 nm": 39, "633 nm": 40, "650 nm": 39}, "permittivity_at_633_nm": {"ε1": 10, "ε2": 12}, "interband_ε2": {"0.5 eV": 25, "0.75 eV": 17, "1 eV": 9.1, "1.25 eV": 6.4, "1.5 eV": 6.9, "2 eV": 13, "3 eV": 8.5, "5 eV": 7.4}, "colour_CIELAB": {"L*": 69, "a*": 1, "b*": 4, "C*": 5}, "sunlight_absorbed_by_an_opaque_piece_percent": 62, "daylight_through_a_10_nm_film_percent": 36, "width_of_hyperbolic_range_eV": 0.0, "absorption_of_a_small_sphere_in_water_um2_per_um3": {"400 to 700 nm": 14, "700 to 1350 nm": 6.6}, "mean_interband_ε2_from_800_to_2500_nm": 12}, "structure": {"cell": {"a": 6.049, "c": 11.995}, "sites": [["Cu", "2a", 0, 0, 0], ["Cu", "4d", 0, 0.5, 0.25], ["Sb", "2b", 0, 0, 0.5], ["Te", "8i", 0.2297, 0.2297, 0.136]], "relaxed_in": "r²SCAN+rVV10", "starting_structure": "a calculated one from the Alexandria database"}, "ground_state": {"method": "r²SCAN+rVV10", "program": "dft", "energy_above_hull_meV_per_atom": 28, "magnetic_order": "none"}, "notes_on_the_results": {"notes": ["The free electrons' plasma energy is 2.11 eV (2.2 across c and 1.8 along c). The plasmon is given for light polarised across c, where the crystal conducts best. That polarisation's ε₁ first rises through zero at 0.90 eV, but with an ε₂ of 12 that is too damped to count as a plasmon. The lowest zero that is sharp, or has little loss, is the plasmon at 15.97 eV.", "Up to 8 eV, the mean ε₂ of the transitions between bands has local peaks of 14 at 2.1 eV, 9.4 at 4.4 eV and 10 at 5.6 eV. For light polarised across c, the ε₂ of the transitions between bands is already over 1 at 0.3 eV, the lowest energy that is looked at, so no onset is given. A clear window, in which it stays under 1 just above the plasmon, is looked for only where the plasmon lies under 5 eV.", "At 633 nm, depending on the polarisation, it reflects 39% across c and 42% along c, a contrast of 2 points by the unrounded values.", "Between 0.5 and 5 eV, a small sphere of it in water absorbs with its most prominent peak at 3.37 eV, where its cross-section for each volume is 30 μm² per μm³ and ε is 1.4 + 6.8i for the polarisation that absorbs most. By 5 eV that cross-section has risen further, to 41. The sphere's plasmon needs ε₁ near −3.5 and a small ε₂.", "From 0.31 eV to 0.63 eV, ε₁ is negative for one polarisation and positive for another, and that is the widest of several such stretches. But to count as hyperbolic it has to be larger in size than ε₂ in both, and no such range is 0.05 eV wide. Within that stretch it comes nearest at 0.47 eV, where ε is −9.3 + 31i across c and 9.3 + 30i along c.", "The remaining notes are on the crystal's structure and ground state.", "Learned potentials relaxed some other structures of this formula and put them higher, and DFT didn't calculate them, so one may still be lower."]}, "run_times": {"this_property": ["r²SCAN+rVV10 single point with independent-particle optics (8 atoms, 245 k-points, 61 empty bands): 10 min on 4 vCPUs (AMD EPYC)."]}}